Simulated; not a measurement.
{"formula": "C26H32N8O6S2", "space_group": "P-1", "property": "band gap", "method": {"name": "HSE06, without phonons or spin–orbit coupling, but for the values that name the coupling", "program": "dft", "known_error": ""}, "notes": ["Coordinates of k are in the reciprocal axes of the conventional cell."], "structure": {"cell": {"a": 7.655, "b": 8.003, "c": 12.461, "alpha": 91.64, "beta": 95.03, "gamma": 104.96}, "sites": [["C", "2i", 0.0021, 0.2656, 0.3509], ["C", "2i", 0.0453, 0.7376, 0.9772], ["C", "2i", 0.0673, 0.7249, 0.0886], ["C", "2i", 0.0784, 0.9068, 0.6892], ["C", "2i", 0.0907, 0.6089, 0.6619], ["C", "2i", 0.1295, 0.3186, 0.0736], ["C", "2i", 0.2385, 0.3853, 0.9122], ["C", "2i", 0.2495, 0.7745, 0.1514], ["C", "2i", 0.2567, 0.9475, 0.742], ["C", "2i", 0.2674, 0.6522, 0.7137], ["C", "2i", 0.3495, 0.8221, 0.7535], ["C", "2i", 0.3934, 0.8417, 0.4532], ["C", "2i", 0.4216, 0.1378, 0.4868], ["H", "2i", 0.0289, 0.4769, 0.6312], ["H", "2i", 0.051, 0.1534, 0.7044], ["H", "2i", 0.1418, -0.0041, 0.3561], ["H", "2i", 0.1384, 0.2988, 0.3916], ["H", "2i", 0.1594, 0.787, 0.9313], ["H", "2i", 0.1571, 0.3159, 0.1603], ["H", "2i", 0.2584, 0.8823, 0.2094], ["H", "2i", 0.2696, 0.6659, 0.1979], ["H", "2i", 0.287, 0.8054, 0.5084], ["H", "2i", 0.3211, 0.0803, 0.7704], ["H", "2i", 0.358, 0.811, 0.0987], ["H", "2i", 0.3167, 0.1113, 0.543], ["H", "2i", 0.3699, 0.7424, 0.3878], ["H", "2i", 0.4174, 0.2552, 0.4454], ["H", "2i", 0.4877, 0.8551, 0.7916], ["H", "2i", 0.5108, 0.5085, 0.9046], ["O", "2i", 0.2937, 0.3451, 0.6631], ["O", "2i", 0.3832, -0.0003, 0.4054], ["O", "2i", 0.4226, 0.427, 0.2799], ["N", "2i", 0.0112, 0.9696, 0.3227], ["N", "2i", 0.0763, 0.3348, 0.8557], ["N", "2i", 0.2731, 0.3824, 0.0196], ["N", "2i", 0.3896, 0.4473, 0.8583], ["S", "2i", 0.387, 0.4972, 0.7295]], "relaxed_in": "r²SCAN+rVV10", "starting_structure": "a measured one from the Crystallography Open Database"}, "values": {"band_gap_eV": 3.62, "gap_type": "indirect, but nearly direct", "valence_top_at": "zone-boundary point k = (0.5, 0, 0)", "conduction_bottom_at": "zone-boundary point k = (0, 0, 0.5)", "least_direct_gap_eV": 3.63, "least_direct_gap_at": "Γ", "band_gap_with_spin_orbit_eV": 3.63}, "ground_state": {"method": "r²SCAN+rVV10", "program": "dft", "energy_above_hull_meV_per_atom": 222, "band_gap_eV": 2.81, "magnetic_order": "none"}, "notes_on_the_results": {"notes": ["The gap with spin–orbit coupling is HSE06's, plus the 0.01 eV that the coupling adds to the gap in r²SCAN on this structure."]}, "run_times": {"this_property": ["HSE06 single point with band energies (74 atoms, 12 k-points, bands at 6 k-points): 52 s on 32 vCPUs (Intel Xeon).", "r²SCAN single point, 2 runs (74 atoms): 11 s (18 k-points) and 34 s (60 k-points) on 16 vCPUs (Intel Xeon).", "r²SCAN single point with band energies, 2 runs (74 atoms, 18 k-points): 30 s (bands at 38 k-points) and 65 s (bands at 65 k-points) on 16 vCPUs (Intel Xeon).", "r²SCAN+SOC single point with band energies (74 atoms, 18 k-points, with a search for the band edges over many further k-points): 41 s on 16 vCPUs (Intel Xeon).", "Together these used 76 vCPU-minutes.", "Of these, the runs added for a study of the band edges with spin–orbit coupling (methods run: r²SCAN, r²SCAN+SOC) used 48 vCPU-minutes.", "A calculation may also rest on runs that weren't added for it."]}}